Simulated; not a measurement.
{"material": "amorphous Ge₂₅Sb₂₀Se₅₅", "nominal_atomic_percent": {"Ge": 25.0, "Sb": 20.0, "Se": 55.0}, "how_its_cells_were_made": "A learned potential (a NEP) cooled 6 melts of about 100 atoms (starting temperature 1200 K) at 0.7 K/ps, under 0.3 GPa, and another, PET-MAD, annealed them. VASP, in r²SCAN+rVV10 without spin, then relaxed each glass's atoms and volume at 0 K. The melts were cooled under a load, which was chosen to bring six trial glasses near their measured densities. So fast a quench leaves more disorder than a real glass has, and the composition may really crystallise or unmix.", "cell": "Number 6 of 6. One cell's values scatter about the glass's.", "atoms_in_the_cell": {"Ge": 25, "Sb": 20, "Se": 55}, "structure": {"method": "A learned potential's quench, last relaxed in r²SCAN+rVV10 by our DFT code.", "cubic_cell_side_angstrom": 14.372, "positions_angstrom": {"Ge": [[0.4, 7.03, 14.01], [13.31, 1.34, 5.06], [8.31, 6.89, 6.13], [10.6, 14.13, 10.41], [0.24, 5.4, 2.55], [9.78, 8.5, 2.94], [3.43, 8.29, 11.95], [1.1, 6.33, 5.69], [14.19, 3.77, 12.18], [4.16, 13.91, 5.6], [3.28, 12.06, 8.47], [1.54, 9.28, 2.89], [9.97, 13.33, 4.92], [9.09, 4.47, 13.82], [5.86, 3.0, 10.22], [4.01, 1.19, 7.57], [10.48, 1.46, 6.76], [13.47, 8.81, 3.45], [4.58, 9.92, 0.37], [10.37, 9.69, 5.03], [2.61, 4.81, 10.61], [6.75, 2.29, 12.47], [13.69, 13.83, 11.8], [11.15, 4.6, 10.83], [9.75, 10.6, 11.65]], "Sb": [[2.02, 8.67, 8.25], [7.58, 11.94, 8.95], [4.91, 6.26, 5.05], [7.97, 8.86, 13.83], [7.54, 0.54, 0.91], [4.08, 12.9, 2.29], [4.8, 12.85, 11.87], [11.76, 11.35, 0.12], [6.48, 6.6, 2.65], [2.23, 3.15, 6.94], [1.07, 2.92, 3.32], [7.96, 4.7, 7.61], [5.75, 3.98, 1.65], [1.25, 0.46, 0.43], [11.8, 7.69, 9.74], [6.94, 9.31, 9.9], [13.88, 10.76, 10.27], [6.36, 5.71, 9.87], [9.04, 6.03, 3.69], [13.24, 13.38, 3.04]], "Se": [[13.42, 5.12, 0.56], [6.03, 11.55, 13.79], [9.35, 6.83, 0.15], [13.31, 6.45, 4.33], [10.66, 13.28, 2.64], [12.06, 2.64, 11.66], [8.64, 0.85, 5.32], [4.7, 11.81, 6.61], [9.73, 1.61, 8.93], [2.28, 13.48, 4.12], [11.32, 5.4, 8.6], [8.85, 1.38, 13.19], [4.63, 10.38, 2.71], [10.16, 11.74, 9.37], [8.78, 11.42, 5.56], [6.28, 8.15, 6.2], [4.36, 10.74, 10.19], [8.29, 9.99, 1.83], [2.93, 14.24, 9.29], [5.47, 7.84, 14.07], [14.09, 11.64, 1.2], [14.35, 7.31, 7.64], [9.33, 8.33, 10.72], [13.38, 1.1, 1.46], [0.91, 12.11, 11.93], [2.56, 5.91, 12.79], [12.98, 13.93, 9.58], [6.05, 4.09, 6.01], [11.84, 3.17, 5.9], [5.84, 13.97, 3.88], [3.33, 3.15, 4.53], [5.31, 1.06, 13.99], [1.91, 6.97, 1.76], [6.26, 1.47, 8.38], [3.66, 2.69, 11.06], [11.81, 13.79, 6.42], [7.15, 13.48, 11.11], [7.87, 2.73, 2.32], [0.83, 1.27, 12.33], [6.55, 4.54, 13.53], [0.99, 8.58, 10.72], [0.68, 1.05, 6.76], [3.85, 5.88, 8.89], [12.22, 6.39, 11.97], [0.54, 4.13, 9.8], [10.18, 8.2, 6.87], [2.46, 9.76, 13.76], [11.84, 8.55, 1.69], [12.64, 10.36, 5.13], [8.85, 4.52, 11.29], [2.35, 2.71, 1.09], [11.77, 13.67, 13.19], [2.26, 8.46, 5.08], [12.2, 9.86, 12.37], [1.12, 11.18, 7.86]]}}, "density": {"method": "The volume that VASP's r²SCAN+rVV10 gave after the learned potential's quench.", "known_error": "It was about 4% under the measured density in 32 chalcogenide glasses and films.", "g_per_cm3": 4.81}, "thermal_conductivity": {"method": "Calculated by the harmonic theory of Allen and Feldman, in r²SCAN+rVV10 without spin, by our plane-wave PAW DFT code. That relaxed the cell's atoms again at its volume, to 0.003 eV/Å, and found its force constants by perturbation theory, at 300 eV and Γ. They were interpolated to 4×4×4 wavevectors, with the long-ranged forces of the Born charges. A mode's diffusivity sums its couplings to the others by the heat flux, and we gave that sum's delta function a Gaussian's standard deviation of 0.37 meV, which is four spacings of the lower half of the modes. The modes have Bose–Einstein statistics, and the structure is frozen at every temperature. Anharmonicity, the long free paths of sound waves, any electrons' heat and a film's interfaces are left out.", "known_error": "It usually reads low, and it failed its check on changes. For about 35 chalcogenide glasses and films at room temperature, it gave a median of about 0.75 of the measured value, and 0.6 to 1.15 for eight in ten. Most bulk selenides read about 0.7, as did Ge₂Sb₂Te₅, the best-measured film, while one laboratory's films and two Te-rich glasses mostly read high. It followed the changes among bulk Ge–Ga–Se glasses, but among like tellurides it did worse than assuming none. Other temperatures are unchecked, and many such glasses soften or crystallise below 600 K.", "at_300_k_w_per_m_k": 0.148, "along_x_y_and_z_at_300_k_w_per_m_k": [0.13, 0.143, 0.17], "by_temperature_w_per_m_k": {"100 K": 0.134, "150 K": 0.142, "200 K": 0.145, "250 K": 0.147, "300 K": 0.148, "400 K": 0.149, "500 K": 0.149, "600 K": 0.15}}, "dielectric_response": {"method": "Perturbation theory in r²SCAN+rVV10 by our DFT code, on one shifted k-point, with the ions' part from the harmonic modes at Γ. One soft mode can dominate that part in a cell.", "known_error": "These weren't checked against measurements, and defect levels in a quenched cell's gap can inflate them. In 99 chalcogenide cells the electronic constant was a median 6% above that of a method in VASP, and the static one 9%. In this cell, the program warned that the k-points may be too few for this response.", "electronic_dielectric_constant": 9.8, "static_dielectric_constant": 18.2, "mean_born_charges_e": {"Ge": 2.28, "Sb": 2.09, "Se": -1.8}}, "run_times": ["r²SCAN+rVV10 relaxation, perturbation theory with a field and Allen–Feldman sums in our DFT code (100 atoms): 1,142 s on 16 vCPUs (AMD EPYC)."]}